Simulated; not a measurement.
{"formula": "Ca3ScTa3N8", "space_group": "R-3m", "property": "band gap under pressure", "method": {"name": "r²SCAN, from cells of slightly less and more volume with the shape and atoms relaxed, at 0 K", "program": "dft", "known_error": "In our tests of r²SCAN on nine mostly stiff crystals without moments, the gap's dE/d ln V was on average 1.0 eV from the measured one and its dE/dP 7 meV per GPa, though a soft crystal's error per GPa can be many times that."}, "notes": ["The slopes leave out spin–orbit coupling, which can change them."], "caution": "The crystal's structure or ground state is in some doubt; see the notes after the results.", "values": {"gap_slope_with_pressure_meV_per_GPa": -6.6, "gap_slope_with_log_volume_eV": 1.16, "least_direct_gap_slope_with_log_volume_eV": 1.16, "hydrostatic_bulk_modulus_GPa": 177}, "structure": {"cell": {"a": 6.303, "c": 16.726}, "sites": [["Ca", "9d", 0.5, 0, 0.5], ["Sc", "3a", 0, 0, 0], ["Ta", "9e", 0.5, 0, 0], ["N", "6c", 0, 0, 0.2623], ["N", "18h", 0.1609, 0.8391, 0.6007]], "relaxed_in": "r²SCAN", "starting_structure": "a calculated one from the Alexandria database"}, "ground_state": {"method": "r²SCAN", "program": "dft", "energy_above_hull_meV_per_atom": 83, "band_gap_eV": 0.12, "band_gap_with_spin_orbit_eV": 0.1, "magnetic_order": "none"}, "notes_on_the_results": {"notes": ["With 1% less and more volume (steps of 0.01 in ln V), and the shape and atoms relaxed, the pressure changes by +1.81 and −1.73 GPa, which is a bulk modulus of 177 GPa. Each 1% of volume changes a by 0.29% and c by 0.42%.", "The r²SCAN gap changes by −12 meV when squeezed and by +11 meV when stretched, so dE/d ln V is 1.16 eV and dE/dP is −6.6 meV per GPa.", "The gap stays direct, so the least direct gap has nearly the same slope.", "The remaining notes are on the crystal's structure and ground state.", "In r²SCAN, a gap as narrow as this crystal's is often half the real one, or less."]}, "run_times": {"this_property": ["r²SCAN relaxation in a fixed cell, 5 runs (15 atoms, 6×6×6 k-mesh): from 7 s (1 step) to 15 s (4 steps) on 16 vCPUs (AMD EPYC), summing to 54 s.", "r²SCAN single point with band energies, 2 runs (15 atoms, 5×5×5 k-mesh, bands at 101 k-points): 11 to 14 s each on 16 vCPUs (AMD EPYC).", "Together these used 21 vCPU-minutes."]}}